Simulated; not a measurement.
{"title": "Solution and diffusion of O in amorphous Ti₃₇Al₂₇C₃₆", "host": "amorphous Ti₃₇Al₂₇C₃₆", "guest": "O", "method": "Plane-wave PAW DFT in VASP 6.6.1, as means over periodic cells of 100 to 120 atoms that learned potentials quenched. The learned potential PET-MAD-S 1.6 mapped the guest's sites and hops. r²SCAN chose among them, and relaxed the lowest site and the highest saddle. PBEsol and RPBE are single points on those structures, scaled to their own volumes of the host, and may themselves prefer others. The searches, relaxations and vibrations used 400 eV, the k-point (¼, ¼, ¼), Gaussian smearing of 0.15 eV and, for most elements, cheaper PAW files. The final single points used 500 eV, a shifted 2×2×2 mesh and smearing of 0.1 eV, extrapolated to none, with the files C_GW_new, O_GW_new, Al, Ti_sv. Atoms were moved without spin. r²SCAN's final run was repeated from starting moments for the glass alone, and for another structure if that or a rough test of its own gained over 0.01 eV. The lower counts, and the other methods have no spin. r²SCAN favours moments, so a few μB in a cell needn't mean that the real glass is magnetic. The potential's own forces on the glass alone were subtracted from it, and we added weak springs against the glass's rearrangements, which it puts too low. Sites and tops were ranked by DFT's single points, less the potential's estimate of their further relaxation, and it also chose the steps of DFT's relaxations. The highest saddle was converged on DFT's forces, has a negative curvature along its mode, and was relaxed to both sides. The energies of the other sites and tops are r²SCAN's single points at structures that the potential relaxed, and so are too high, and can lie over the converged saddle. The chain's neighbours and jumps are all the potential's, and its sample of places is spread evenly over the potential's ranking.", "lab_check": "This sort of case hasn't been checked against measurements. For H in metallic glasses, the same calculation mostly gave barriers that were too high, by 30 to 80%, and too low a D.", "known_errors": "Six cells with H, O or F were repeated in r²SCAN in four ways: on a 3×3×3 mesh, at 600 eV with more exact PAW files, relaxed on the final settings, and in a second program (our DFT code). The activation energy of diffusion moved by at most 0.08 eV or 6%, and the solution energy by at most 0.03 eV or 14% for H, and 0.11 eV or 3% for O and F. The search can err by more. A harder map, from another seed, changed neither energy in three cells with H. In six with O or F it left the solution energy alone, and changed the activation energy by −7 to +3%, or once by −13% through a fall of the glass's own. In three with Cl it moved the solution energy by −0.9 to +0.2 eV (up to 70%), and the activation energy by −8 to +39%. Relaxing four more sites in DFT gave a lower total energy in 2 of 12 cells with O or F, by 8 and 24% of the activation energy, perhaps through falls of the glass's own. No other guest had these tests. They came before a further search, with the guest in each host atom's place, which a cell names if it had it. Between the cells of one glass, the activation energy of diffusion has a standard deviation of about 15%. The solution energy's is 0.06 eV for H in alloys and 0.2 eV in nitrides and carbides (of a typical 0.4 eV), 0.2 to 0.3 eV for N, O and F (about 10%), 0.3 to 0.4 eV for B, C and Cl (35 to 50%), and 0.2, 0.45 and 0.7 eV for He, S and Ar (about 20%). Br's is 0.7 eV, as large as its typical value. A smaller difference between two hosts may be chance.", "the_host": {"cells": "3 periodic cells with no surface, chosen from four or five for a low energy and no strong Bragg peak, though so small a cell can be partly ordered or demixed. Learned potentials quenched them from the melt (NEP89, under 1 GPa, at about 8 and 10 K/ps; PET-MAD-S 1.6 at about 200 K/ps). The learned PET-MAD-S 1.6 annealed each briefly and kept whichever of 550 or more local disturbances, swaps of unlike atoms among them, lowered it, and r²SCAN relaxed it to about zero stress, in our DFT code, which also gave its density and modulus. Such a glass can still settle further, and a deposited film can be more porous, less pure or crystalline.", "atoms_in_a_cell": {"Al": 30, "C": 40, "Ti": 40}, "density_g_cm3": 3.9, "rough_bulk_modulus_GPa": 140}, "definitions": "The guest is one added, neutral atom in a cell of fixed size. No atom is taken out, so a slow reaction with the film could end lower. Its solution energy is that of the lowest site found, over the glass and one atom's share of triplet O₂ gas, in the same method. The activation energy of permeation is that of the highest saddle on the lowest chain of hops found that repeats without end, in whichever direction is easiest, from the same zero, and can be negative. That of diffusion is the difference of the two. Both are for a dilute guest that has found the lowest site, with no pores, surfaces or other guests, and none of the three includes vibrations. A chain restores the glass once in each period, so any easier way that leaves it changed, as by trading places with its atoms, is missed. Sites at which the potential shows that the glass has had a fall of its own aren't used. Where DFT still finds that the glass's moves at the site or the saddle lower it without the guest, that energy counts from the lower glass. The guest's own damage can hide such a fall, and none is taken out of the total energies of the chain and the other places. Vibrations are the guest's own, harmonic, with the host held, and at the saddle the two highest count. All three can be real there, since the unstable mode also moves the host. A zero-point term is to be added to its energy. D can be off by several orders of magnitude, and by most when cold. It's the chain's mean squared jump times the quantum harmonic rate from the lowest site over the highest saddle, with no tunnelling, no other sites filled and no other saddles. Its mean over the cells is geometric. A partial volume comes from the rise in pressure and the host's rough bulk modulus, and so does the estimated change at a relaxed volume, which isn't included in any value. Neighbours are at most 15% farther than the nearest atom, or 28% once each distance is divided by the sum of the two covalent radii. atoms_near gives the x, y and z from the guest, in Å, of the atoms within 3.4 Å. Charges are Bader's.", "means_over_the_cells": {"solution_energy_eV": {"r²SCAN": -4.81, "PBEsol": -4.43, "RPBE": -4.01}, "activation_energy_of_permeation_eV": {"r²SCAN": -3.19, "PBEsol": -3.03, "RPBE": -2.55}, "activation_energy_of_diffusion_eV": {"r²SCAN": 1.61, "PBEsol": 1.41, "RPBE": 1.46}, "zero-point_terms_eV": {"r²SCAN": {"solution_energy": 0.04, "activation_energy_of_permeation": 0.02, "activation_energy_of_diffusion": -0.02}}, "log10_of_D_in_m²_per_s": {"25 °C": {"r²SCAN": -33.9, "PBEsol": -30.4, "RPBE": -31.3, "spread": 3.5}, "100 °C": {"r²SCAN": -28.5, "PBEsol": -25.7, "RPBE": -26.4, "spread": 2.8}, "400 °C": {"r²SCAN": -18.8, "PBEsol": -17.2, "RPBE": -17.6, "spread": 1.6}}, "log10_of_the_ideal_gas's_pressure_in_bar_that_half_fills_the_lowest_site": {"25 °C": {"r²SCAN": -152.6, "PBEsol": -139.8, "RPBE": -125.5, "spread": 27.1}, "100 °C": {"r²SCAN": -120.0, "PBEsol": -109.8, "RPBE": -98.4, "spread": 21.6}, "400 °C": {"r²SCAN": -62.4, "PBEsol": -56.8, "RPBE": -50.4, "spread": 12.0}}}, "methods_agree_on_the_sign_of": {"solution_energy": true, "activation_energy_of_permeation": true}, "methods'_spread_as_a_%_of_the_activation_energy_of_diffusion": 13, "by_cell": {"cell 1": {"search": "On the potential, 220 starts, 100 shakes of the lower sites and 791 rough paths gave sites at 137 places over 1 Å apart, and 68 saddles. No saddles were found to join 14 of the paths that were refined, which count by their highest points. Of its 242 minima, 15 weren't used, as the glass there had made a move that, on the potential, also lowers it without the guest. In its further search for the lowest site, 1166 starts had the guest in a host atom's place, and that atom in a hole beside it.", "solution_energy_eV": {"r²SCAN": -4.73, "PBEsol": -4.44, "RPBE": -3.93}, "activation_energy_of_permeation_eV": {"r²SCAN": -3.36, "PBEsol": -3.23, "RPBE": -2.68}, "activation_energy_of_diffusion_eV": {"r²SCAN": 1.37, "PBEsol": 1.21, "RPBE": 1.24}, "r²SCAN": {"lowest_site": {"neighbours_Å": "Ti 1.96, Ti 1.98, Ti 2.01, Ti 2.04", "charge_e": -1.32, "cell's_moment_μB": {"with_the_guest": 0.0, "glass_alone": 0.0}, "wavenumbers_per_cm": "350, 448, 593", "partial_volume_Å³": 4.2, "estimated_change_at_a_relaxed_volume_eV": 0.01, "host's_largest_move_Å": "C 2.08", "without_the_guest": "the glass relaxes to another state, at +0.09 eV on the searches' settings, and with only some of those moves to one at -0.14", "atoms_near": "Ti 1.74 -0.67 0.59; Ti -1.95 0.18 0.25; Ti 0.36 1.90 -0.57; Ti -0.27 -1.51 -1.35; C -1.51 -0.64 2.31; C 1.84 -1.83 -1.16; C -1.69 2.15 -0.78; C -1.54 2.31 0.65; C 0.93 1.14 -2.45; C -2.38 -0.85 -1.51; C 1.26 -2.12 1.91; C -0.80 -3.15 -0.19; Ti -1.74 0.92 -2.59; Al 1.61 1.72 2.29; Ti 0.42 -0.48 3.26; Ti -0.74 -2.64 1.99"}, "highest_saddle": {"neighbours_Å": "Al 1.80, Al 1.87, Ti 1.96, Ti 2.46", "charge_e": -1.65, "cell's_moment_μB": {"with_the_guest": 0.0, "glass_alone": 0.0}, "wavenumbers_per_cm": "115i, 469, 576", "partial_volume_Å³": 3.7, "estimated_change_at_a_relaxed_volume_eV": 0.0, "host's_largest_move_Å": "Al 0.33", "without_the_guest": "the glass relaxes back", "atoms_near": "Al -0.08 -0.42 -1.75; Al 0.40 -0.02 1.83; Ti -0.83 1.77 -0.18; Ti 1.68 -1.79 0.12; C 0.44 -2.12 1.73; C 0.17 -2.41 -1.47; C 2.56 -0.26 1.49; Ti -1.17 -2.84 0.20; Ti 2.82 1.29 0.17; Ti -3.02 -0.39 -0.69; C -0.35 2.76 -1.88"}, "total_energies_over_the_lowest_site's_on_the_searches'_settings_eV": {"an_even_sample_of_the_places": [["1 Al, 3 Ti", 0.74], ["2 Al, 2 Ti", 1.14], ["3 Al, 1 Ti", 1.06], ["3 Al, 1 Ti", 1.49], ["1 Al, 4 Ti", 1.95], ["1 C, 3 Ti", 3.06], ["1 C, 4 Ti", 3.3], ["1 Al, 1 C, 3 Ti", 3.76], ["1 C, 4 Ti", 4.16], ["1 Al, 1 C, 2 Ti", 4.39]], "one_period_of_the_chain": [{"from": "1 Al, 3 Ti", "site_eV": 1.05, "jump_Å": 1.8, "through": "2 Al, 2 Ti", "converged_saddle_eV": 1.51}, {"from": "2 Al, 3 Ti", "site_eV": 1.09, "jump_Å": 0.0, "saddle": "none on the potential"}, {"from": "2 Al, 3 Ti", "site_eV": 1.15, "jump_Å": 0.1, "through": "2 Al, 3 Ti", "top_eV": 1.2}, {"from": "2 Al, 3 Ti", "site_eV": 1.0, "jump_Å": 2.2, "through": "1 Al, 2 Ti", "rough_path's_top_eV": 1.7}, {"from": "1 Al, 3 Ti", "site_eV": 1.02, "jump_Å": 2.2, "through": "1 Al, 2 Ti", "rough_path's_top_eV": 1.09}, {"from": "1 Al, 3 Ti", "site_eV": 0.74, "jump_Å": 0.9, "through": "3 Ti", "top_eV": 0.95}, {"from": "1 Al, 3 Ti", "site_eV": 0.89, "jump_Å": 1.0, "through": "2 Al, 3 Ti", "top_eV": 0.96}, {"from": "2 Al, 2 Ti", "site_eV": 0.88, "jump_Å": 0.3, "through": "2 Al, 2 Ti", "top_eV": 1.17}, {"from": "2 Al, 2 Ti", "site_eV": 1.1, "jump_Å": 1.0, "through": "2 Al, 1 Ti", "top_eV": 1.26}, {"from": "4 Al, 1 Ti", "site_eV": 1.13, "jump_Å": 0.2, "through": "3 Al, 1 Ti", "top_eV": 1.22}, {"from": "3 Al, 1 Ti", "site_eV": 1.18, "jump_Å": 0.4, "through": "4 Al, 1 Ti", "top_eV": 1.15}, {"from": "4 Al, 1 Ti", "site_eV": 1.11, "jump_Å": 0.4, "saddle": "none on the potential"}, {"from": "3 Al, 2 Ti", "site_eV": 1.15, "jump_Å": 1.2, "through": "4 Al, 1 Ti", "top_eV": 1.23}, {"from": "3 Al, 1 Ti", "site_eV": 0.99, "jump_Å": 0.7, "through": "3 Al", "top_eV": 1.18}, {"from": "3 Al", "site_eV": 1.23, "jump_Å": 1.3, "through": "2 Al, 1 Ti", "top_eV": 1.65}, {"from": "3 Al, 1 Ti", "site_eV": 1.46, "jump_Å": 0.9, "through": "2 Al, 2 Ti", "top_eV": 1.58}, {"from": "2 Al, 2 Ti", "site_eV": 1.37, "jump_Å": 2.0, "through": "3 Al, 1 Ti", "top_eV": 1.48}, {"from": "2 Al, 2 Ti", "site_eV": 0.82, "jump_Å": 0.0, "through": "2 Al, 2 Ti", "top_eV": 0.83}, {"from": "2 Al, 2 Ti", "site_eV": 0.88, "jump_Å": 1.3, "through": "2 Al, 1 Ti", "top_eV": 1.0}, {"from": "2 Al, 2 Ti", "site_eV": 0.85, "jump_Å": 0.4, "through": "2 Al, 2 Ti", "top_eV": 0.86}, {"from": "2 Al, 2 Ti", "site_eV": 0.86, "jump_Å": 2.4, "through": "2 Al, 1 Ti", "top_eV": 1.34}, {"from": "3 Al, 1 Ti", "site_eV": 0.99, "jump_Å": 2.0, "through": "3 Al", "top_eV": 1.45}, {"from": "3 Al, 1 Ti", "site_eV": 0.95, "jump_Å": 0.0, "through": "3 Al, 1 Ti", "top_eV": 0.97}, {"from": "3 Al, 1 Ti", "site_eV": 1.04, "jump_Å": 0.9, "through": "2 Al, 1 Ti", "top_eV": 1.26}, {"from": "2 Al, 2 Ti", "site_eV": 1.31, "jump_Å": 0.4, "through": "2 Al, 2 Ti", "top_eV": 1.29}, {"from": "2 Al, 2 Ti", "site_eV": 1.24, "jump_Å": 0.0, "through": "2 Al, 2 Ti", "top_eV": 1.21}, {"from": "2 Al, 2 Ti", "site_eV": 1.17, "jump_Å": 1.1, "through": "1 Al, 2 Ti", "top_eV": 1.42}, {"from": "1 Al, 3 Ti", "site_eV": 1.0, "jump_Å": 0.3, "through": "1 Al, 3 Ti", "top_eV": 1.08}, {"from": "1 Al, 3 Ti", "site_eV": 0.61, "jump_Å": 2.3, "through": "1 Al, 3 Ti", "rough_path's_top_eV": 1.57}]}}}, "cell 2": {"search": "On the potential, 220 starts, 100 shakes of the lower sites and 562 rough paths gave sites at 147 places over 1 Å apart, and 86 saddles. No saddles were found to join 10 of the paths that were refined, which count by their highest points. In its further search for the lowest site, 1148 starts had the guest in a host atom's place, and that atom in a hole beside it.", "solution_energy_eV": {"r²SCAN": -4.52, "PBEsol": -4.13, "RPBE": -3.75}, "activation_energy_of_permeation_eV": {"r²SCAN": -3.02, "PBEsol": -2.87, "RPBE": -2.44}, "activation_energy_of_diffusion_eV": {"r²SCAN": 1.5, "PBEsol": 1.26, "RPBE": 1.31}, "r²SCAN": {"lowest_site": {"neighbours_Å": "Al 1.78, Al 1.79, Ti 1.99", "charge_e": -1.65, "cell's_moment_μB": {"with_the_guest": 0.0, "glass_alone": 0.0}, "wavenumbers_per_cm": "172, 569, 616", "partial_volume_Å³": 8.2, "estimated_change_at_a_relaxed_volume_eV": -0.03, "host's_largest_move_Å": "Al 0.47", "without_the_guest": "the glass relaxes back", "atoms_near": "Al 0.15 0.77 -1.59; Al -1.55 -0.90 0.13; Ti 1.28 0.88 1.24; Ti -1.98 2.21 0.02; C 2.93 -0.22 0.55; C -2.78 0.37 1.07; Ti 2.40 -1.43 -1.15; C -0.62 2.55 -1.59; C 1.97 0.47 -2.31; Al -1.20 -1.33 -2.61; Al -0.16 -1.07 3.10"}, "highest_saddle": {"neighbours_Å": "Al 1.77, Al 1.78, Ti 2.12", "cell's_moment_μB": {"with_the_guest": 0.0, "glass_alone": 0.0}, "wavenumbers_per_cm": "231i, 323, 719", "partial_volume_Å³": 7.4, "estimated_change_at_a_relaxed_volume_eV": -0.03, "host's_largest_move_Å": "Al 0.25", "without_the_guest": "the glass relaxes back", "atoms_near": "Al -1.09 0.45 1.31; Al 0.44 -0.72 -1.57; Ti 1.40 1.58 -0.17; Al -1.25 1.57 -1.69; C 0.30 2.05 1.76; Al 2.23 -1.61 0.45; Ti 1.33 0.43 2.66; Al -1.21 -2.70 -0.90"}, "total_energies_over_the_lowest_site's_on_the_searches'_settings_eV": {"an_even_sample_of_the_places": [["2 Al, 2 Ti", 0.44], ["2 Al, 3 Ti", 0.95], ["3 Al, 1 Ti", 1.2], ["1 Al, 4 Ti", 1.22], ["3 Al, 1 Ti", 1.51], ["3 Al, 1 Ti", 1.52], ["4 Ti", 2.87], ["1 C, 3 Ti", 3.63], ["1 Al, 1 C, 2 Ti", 3.56], ["1 C, 3 Ti", 4.74]], "one_period_of_the_chain": [{"from": "3 Al, 2 Ti", "site_eV": 0.5, "jump_Å": 1.8, "through": "2 Al, 1 Ti", "converged_saddle_eV": 1.31}, {"from": "3 Al, 1 Ti", "site_eV": 0.33, "jump_Å": 1.1, "saddle": "none on the potential"}, {"from": "2 Al, 2 Ti", "site_eV": 0.98, "jump_Å": 0.6, "through": "2 Al, 2 Ti", "top_eV": 1.07}, {"from": "2 Al, 2 Ti", "site_eV": 1.11, "jump_Å": 0.5, "through": "2 Al, 2 Ti", "top_eV": 1.12}, {"from": "3 Al, 2 Ti", "site_eV": 1.03, "jump_Å": 1.1, "saddle": "none on the potential"}, {"from": "2 Al, 2 Ti", "site_eV": 0.83, "jump_Å": 0.1, "saddle": "none on the potential"}, {"from": "2 Al, 2 Ti", "site_eV": 0.71, "jump_Å": 1.8, "through": "2 Al, 1 Ti", "converged_saddle_eV": 1.26}, {"from": "2 Al, 1 Ti", "site_eV": 0.09, "jump_Å": 2.8, "through": "3 Al, 1 Ti", "top_eV": 1.38}, {"from": "1 Al, 3 Ti", "site_eV": 0.43, "jump_Å": 0.6, "through": "1 Al, 3 Ti", "top_eV": 0.5}, {"from": "2 Al, 2 Ti", "site_eV": 0.44, "jump_Å": 3.0, "through": "1 Al, 2 Ti", "rough_path's_top_eV": 1.12}, {"from": "3 Al, 1 Ti", "site_eV": 0.65, "jump_Å": 0.3, "through": "2 Al, 1 Ti", "top_eV": 0.69}, {"from": "2 Al, 1 Ti", "site_eV": 0.66, "jump_Å": 1.9, "through": "2 Al, 1 Ti", "top_eV": 1.41}]}}}, "cell 3": {"search": "On the potential, 220 starts, 100 shakes of the lower sites and 159 rough paths gave sites at 136 places over 1 Å apart, and 22 saddles. No saddles were found to join 1 of the paths that were refined, which count by their highest points. In its further search for the lowest site, 1138 starts had the guest in a host atom's place, and that atom in a hole beside it.", "solution_energy_eV": {"r²SCAN": -5.17, "PBEsol": -4.72, "RPBE": -4.35}, "activation_energy_of_permeation_eV": {"r²SCAN": -3.2, "PBEsol": -2.98, "RPBE": -2.52}, "activation_energy_of_diffusion_eV": {"r²SCAN": 1.97, "PBEsol": 1.74, "RPBE": 1.83}, "r²SCAN": {"lowest_site": {"neighbours_Å": "Al 1.75, Al 1.77, Al 1.83", "charge_e": -1.75, "cell's_moment_μB": {"with_the_guest": 0.0, "glass_alone": 0.0}, "wavenumbers_per_cm": "223, 545, 735", "partial_volume_Å³": 5.1, "estimated_change_at_a_relaxed_volume_eV": -0.01, "host's_largest_move_Å": "Al 0.56", "without_the_guest": "the glass relaxes back", "atoms_near": "Al 0.77 1.40 0.72; Al 0.54 -0.38 -1.64; Al -1.00 -1.51 0.25; C -0.17 -2.39 -1.40; C -0.54 0.86 -2.71; Al 2.63 -0.68 1.22; C -1.72 2.21 1.12; C 1.80 0.77 2.38; C 1.95 2.36 -0.68; C -0.52 2.90 1.15; Al -2.06 -0.18 2.49"}, "highest_saddle": {"neighbours_Å": "Al 1.75, Al 1.79, Ti 1.98", "charge_e": -1.67, "cell's_moment_μB": {"with_the_guest": 0.0, "glass_alone": 0.0}, "wavenumbers_per_cm": "85i, 420, 722", "partial_volume_Å³": 4.5, "estimated_change_at_a_relaxed_volume_eV": -0.01, "host's_largest_move_Å": "Al 0.69", "without_the_guest": "the glass relaxes back", "atoms_near": "Al 1.26 0.80 0.92; Al -0.74 -1.37 -0.89; Ti -0.61 1.34 -1.33; Al -1.99 -0.66 1.65; Ti 2.12 -0.57 -1.59; C -1.72 -0.25 -2.25; C 1.10 1.19 -2.62; Al 1.65 -2.57 0.38; C 3.00 0.96 0.07; C -1.80 2.78 -0.23; Al 1.67 -1.08 2.74"}, "total_energies_over_the_lowest_site's_on_the_searches'_settings_eV": {"an_even_sample_of_the_places": [["2 Al, 2 Ti", 1.0], ["3 Al, 2 Ti", 1.06], ["2 Al, 2 Ti", 1.95], ["2 Al, 2 Ti", 1.72], ["2 Al, 2 Ti", 2.16], ["2 Al, 1 C, 1 Ti", 3.27], ["1 Al, 1 C, 3 Ti", 3.64], ["1 C, 2 Ti", 4.22], ["1 Al, 3 Ti", 4.58], ["1 Al, 1 C, 3 Ti", 5.13]], "one_period_of_the_chain": [{"from": "3 Al, 1 Ti", "site_eV": 1.47, "jump_Å": 1.4, "through": "2 Al, 1 Ti", "converged_saddle_eV": 1.84}, {"from": "2 Al, 2 Ti", "site_eV": 1.71, "jump_Å": 0.7, "through": "2 Al, 2 Ti", "top_eV": 1.74}, {"from": "3 Al, 1 Ti", "site_eV": 1.67, "jump_Å": 1.6, "through": "2 Al, 1 Ti", "top_eV": 1.73}, {"from": "3 Al, 2 Ti", "site_eV": 1.06, "jump_Å": 1.6, "through": "2 Al, 2 Ti", "top_eV": 1.26}, {"from": "1 Al, 2 Ti", "site_eV": 1.18, "jump_Å": 1.0, "through": "1 Al, 2 Ti", "top_eV": 1.18}, {"from": "2 Al, 2 Ti", "site_eV": 1.0, "jump_Å": 2.2, "through": "2 Al, 1 Ti", "top_eV": 1.57}, {"from": "3 Al, 1 Ti", "site_eV": 0.5, "jump_Å": 1.2, "through": "2 Al, 1 Ti", "top_eV": 1.06}, {"from": "3 Al, 1 Ti", "site_eV": 0.89, "jump_Å": 1.1, "through": "2 Al", "top_eV": 1.31}, {"from": "3 Al", "site_eV": 1.17, "jump_Å": 1.5, "through": "4 Al", "top_eV": 1.29}, {"from": "3 Al", "site_eV": 0.08, "jump_Å": 2.5, "through": "3 Al, 1 Ti", "top_eV": 1.53}, {"from": "2 Al, 1 Ti", "site_eV": 1.06, "jump_Å": 1.6, "through": "2 Al, 1 Ti", "top_eV": 1.66}]}}}}, "doubts": ["Some of these results are doubtful; see the notes after them."], "notes_on_the_results": {"doubts": ["In cell 1, some or all of the glass's moves at the lowest site lead, without the guest, to a state 0.05 eV lower in r²SCAN. That energy counts from the lower glass, and the values that rest on it are unsure by as much.", "In cell 1, the guest at another site set off a fall of the glass's own, of 0.39 eV in r²SCAN on the searches' settings, so this cell isn't fully settled. Counted from that lower glass, the site was less deep. That glass's own saddles weren't calculated, so the activation energies are unsure by about as much as the fall.", "In cell 1, at the lowest site one of the host's C atoms has moved 2.1 Å, to another place. The search can miss lower sites of that sort, and the way to this one wasn't calculated."]}, "run_times": ["r²SCAN relaxation of the glass alone, in VASP, 3 runs (110 atoms): 512 to 672 s each on 16 vCPUs (AMD EPYC, Intel Xeon).", "a map of the guest's sites and hops on the learned potential PET-MAD-S 1.6, 3 runs (111 atoms): 2,025 to 5,151 s each on 32 vCPUs (AMD EPYC, Intel Xeon).", "r²SCAN single points, relaxations and vibrations at the guest's sites, in VASP, 6 runs (111 atoms): 753 to 4,354 s each on 32 vCPUs (AMD EPYC, Intel Xeon).", "final r²SCAN single point without spin, in VASP, 10 runs (110 to 111 atoms): 672 to 1,159 s each on 32 vCPUs (AMD EPYC, Intel Xeon).", "final r²SCAN single point with spin, in VASP, 3 runs (110 atoms): 1,358 to 2,277 s each on 32 vCPUs (AMD EPYC, Intel Xeon).", "r²SCAN single points with and without spin, in VASP, 7 runs (110 to 111 atoms): 492 to 711 s each on 16 vCPUs (AMD EPYC).", "final PBEsol single point without spin, in VASP, 10 runs (110 to 111 atoms): 251 to 577 s each on 32 vCPUs (AMD EPYC, Intel Xeon).", "final RPBE single point without spin, in VASP, 10 runs (110 to 111 atoms): 281 to 478 s each on 32 vCPUs (AMD EPYC, Intel Xeon).", "r²SCAN relaxation of the glass with its guest taken out, in VASP, 13 runs (110 atoms): 533 to 1,239 s each on 16 vCPUs (AMD EPYC, Intel Xeon).", "r²SCAN single points, saddles and vibrations along the guest's chains of hops, in VASP, 3 runs (111 atoms): 4,106 to 11,607 s each on 32 vCPUs (AMD EPYC, Intel Xeon).", "the guest in the host's atoms' places, on the learned potential PET-MAD-S 1.6, 3 runs (111 atoms): 1,801 to 2,371 s each on 32 vCPUs (AMD EPYC).", "r²SCAN single points of the guest's gas or crystal, in VASP (2 atoms): 526 s on 16 vCPUs (AMD EPYC).", "PBEsol single points of the guest's gas or crystal, in VASP (2 atoms): 488 s on 16 vCPUs (AMD EPYC).", "RPBE single points of the guest's gas or crystal, in VASP (2 atoms): 416 s on 16 vCPUs (AMD EPYC)."]}